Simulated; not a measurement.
{"formula": "Lu3Y5O12", "space_group": "P1", "property": "large polarons", "method": {"name": "r²SCAN, by Fröhlich's model and Feynman's solution of it, from the band masses, the Born charges and the vibrations at Γ", "program": "dft", "known_error": "In our tests on six simple semiconductors and halides, the electrons' coupling lay within 20% of the value that follows from measurements in five (listed by Devreese, arXiv:cond-mat/0004497) and was half of it in CuCl (whose measured phonon we took from memory), and holes, edges of d or f bands and compounds of Pb, Bi or Po weren't tested."}, "notes": ["r²SCAN puts lutetium's filled 4f level too high, which may make the holes too heavy. In our tests on 66 wide-gap oxides of Lu, their conductivity mass in r²SCAN was typically 1.5 times that on HSE06's bands, and in 20 it was over twice that.", "Masses are in electron masses, at the polar phonons' energy from each band edge, and α is the Fröhlich coupling. The model leaves out short-range forces, which can trap a carrier whatever its α.", "Here k is in the reciprocal vectors of the cell that is given.", "The remaining notes are on the crystal's structure and ground state.", "The gap in r²SCAN is typically 20 to 30% too narrow, by our tests."], "values": {"electron_frohlich_coupling": 1.84, "electron_polaron_binding_meV": 135, "electron_polaron_mass_m_e": 0.76, "hole_frohlich_coupling": 5.95, "hole_polaron_binding_meV": null, "hole_polaron_mass_m_e": null, "mean_longitudinal_polar_phonon_meV": 72}, "structure": {"cell": {"a": 9.106, "b": 9.097, "c": 9.114, "alpha": 109.45, "beta": 109.54, "gamma": 109.42}, "sites": [["Lu", "1a", 0, 0, 0], ["Lu", "1a", 0.0335, 0.8156, 0.2806], ["Lu", "1a", 0.2481, 0.7827, 0.9656], ["Lu", "1a", 0.314, 0.2822, 0.5297], ["Lu", "1a", 0.533, 0.7504, 0.7176], ["Lu", "1a", 0.8152, 0.2813, 0.0314], ["Y", "1a", 0.0323, 0.315, 0.782], ["Y", "1a", 0.0653, 0.564, 0.4988], ["Y", "1a", 0.2815, 0.5325, 0.2494], ["Y", "1a", 0.2835, 0.0317, 0.7475], ["Y", "1a", 0.5009, 0.5013, 0.9977], ["Y", "1a", 0.5302, 0.2482, 0.2148], ["Y", "1a", 0.5627, 0.0638, 0.4984], ["Y", "1a", 0.7519, 0.7831, 0.4685], ["Y", "1a", 0.7823, 0.5343, 0.7528], ["Y", "1a", 0.7819, 0.0306, 0.2456], ["O", "1a", 0.0103, 0.5241, 0.7083], ["O", "1a", 0.0131, 0.7931, 0.5188], ["O", "1a", 0.026, 0.7645, 0.0243], ["O", "1a", 0.0384, 0.5629, 0.2333], ["O", "1a", 0.0533, 0.2588, 0.0108], ["O", "1a", 0.0565, 0.0769, 0.2795], ["O", "1a", 0.2403, 0.2614, 0.7339], ["O", "1a", 0.2458, 0.0407, 0.9849], ["O", "1a", 0.2727, 0.4885, 0.4783], ["O", "1a", 0.2932, 0.5785, 0.0209], ["O", "1a", 0.3095, 0.0199, 0.5048], ["O", "1a", 0.3288, 0.8035, 0.7645], ["O", "1a", 0.5073, 0.9856, 0.2133], ["O", "1a", 0.5105, 0.8033, 0.4935], ["O", "1a", 0.5218, 0.5017, 0.2592], ["O", "1a", 0.5402, 0.3045, 0.4786], ["O", "1a", 0.5511, 0.5452, 0.7886], ["O", "1a", 0.5562, 0.2713, 0.9763], ["O", "1a", 0.7394, 0.0008, 0.9742], ["O", "1a", 0.7563, 0.7614, 0.2058], ["O", "1a", 0.7706, 0.2926, 0.7839], ["O", "1a", 0.7958, 0.7757, 0.7222], ["O", "1a", 0.8136, 0.3018, 0.2888], ["O", "1a", 0.8238, 0.0638, 0.518]], "relaxed_in": "r²SCAN", "starting_structure": "a guess, made by putting other elements into another crystal's structure, and relaxing or resizing it with learned potentials"}, "ground_state": {"method": "r²SCAN", "program": "dft", "energy_above_hull_meV_per_atom": 2, "magnetic_order": "none"}, "notes_on_the_results": {"notes": ["ε∞ is 3.79 and ε₀ is 12.8, and 1/ε∞ − 1/ε₀, as a mean over directions, is 0.185. The longitudinal polar modes that screen most lie at about 72 meV.", "Electrons, at Γ: the conductivity mass is 0.53, and α uses ⟨√m⟩² = 0.52. Summed over the polar modes, α is 1.84, and with a mean phonon of 72 meV the length √(ħ/2mω) is 10.1 Å. The polaron is bound by 135 meV, and its mass is 0.76.", "Holes, at a point near k = (0.15, 0.11, −0.14): the conductivity mass is 5.4, and α uses ⟨√m⟩² = 5.4. Summed over the polar modes, α is 5.95, and with a mean phonon of 72 meV the length √(ħ/2mω) is 3.1 Å. The polaron is bound by 476 meV, and its mass is 41. By direction and band, the masses run from about 1.8 to 14 or more, so one mass stands for them only roughly. The polaron's binding and mass count as no value, since so strongly coupled a carrier may well trap itself and hop, which a large polaron's model doesn't describe. Many carriers would lie further from the edge than the band was followed, so the conductivity mass and the polaron's mass are rough.", "Each band within 0.12 eV of an edge is calculated out to 0.4 Å⁻¹ from it, and interpolated smoothly between the calculated directions. The conductivity mass is from the carriers' mean squared speed in those bands, by Boltzmann's weights. Their kT is set to two fifths of the phonons' energy, so that a parabolic band's current would be carried at that energy.", "For the coupling and the range of masses, a band is taken as a parabola in each direction, which understates α and the polaron's mass where it flattens further out. Where it doesn't reach the phonons' energy, the parabola is fitted where it comes nearest to that, and is rough. In the coupling, a split-off band counts by its Boltzmann factor at 300 K, or is left out if it's over 0.04 eV away and flat in some direction. A polaron's mass is the conductivity mass times the factor that Feynman's whole solution gives for the ellipsoid that best fits its band."]}, "run_times": {"this_property": ["r²SCAN DFPT Γ-point phonons, permittivity and Born charges with their ground state (40 atoms, 3×3×3 k-mesh, further k-points of its own for the field's response): 16 min on 16 vCPUs (Intel Xeon).", "r²SCAN single point with band energies, 4 runs (40 atoms, 3×3×3 k-mesh): from 33 s (bands at 1 k-point) to 6.0 min (bands at 197 k-points) on 16 vCPUs, summing to 12 min.", "Together these used 7.3 vCPU-hours."]}}